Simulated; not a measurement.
{"formula": "Sr3TaP3O", "space_group": "Pnma", "property": "spin–orbit splittings at the band edges", "method": {"name": "r²SCAN with spin–orbit coupling", "program": "dft", "known_error": "In our tests on 11 semiconductors with no atom heavier than tellurium, r²SCAN's split-off energies were typically 5% under the measured ones (in Carrier and Wei, arXiv:cond-mat/0403409), while its gaps are usually too narrow, and its spin splittings have had only one test against measurement (Sakano et al., arXiv:1205.3005)."}, "notes": ["The bands, and so the gap, were made self-consistent with spin–orbit coupling, with no atom moved.", "The crystal has an inversion, which with time reversal keeps every level twofold, so no band's spins are split.", "Coordinates of k are in the reciprocal axes of the conventional cell.", "The remaining notes are on the crystal's structure and ground state.", "The gap in r²SCAN+rVV10 is typically 20 to 30% too narrow, by our tests."], "structure": {"cell": {"a": 6.275, "b": 10.483, "c": 12.683}, "sites": [["Sr", "4c", 0.2332, 0.25, 0.1312], ["Sr", "8d", 0.2499, 0.542, 0.3707], ["Ta", "4c", 0.163, 0.25, 0.5497], ["P", "4c", 0.2384, 0.25, 0.3673], ["P", "8d", 0.2393, 0.55, 0.1231], ["O", "4c", 0.3641, 0.25, 0.9455]], "relaxed_in": "r²SCAN+rVV10", "starting_structure": "a guess, made by putting other elements into another crystal's structure, and relaxing or resizing it with learned potentials"}, "values": {"r²SCAN_gap_without_the_coupling_eV": 1.64, "r²SCAN_gap_with_the_coupling_eV": 1.63, "valence_top_at": "near k = (0, 0.17, 0)", "conduction_bottom_at": "near k = (0, 0.33, 0.17)", "valence_spin_splitting_meV": 0, "valence_spin_splitting_coefficient_α_eV_Å": 0, "conduction_spin_splitting_meV": 0, "conduction_spin_splitting_coefficient_α_eV_Å": 0}, "ground_state": {"method": "r²SCAN+rVV10", "program": "dft", "energy_above_hull_meV_per_atom": 0, "magnetic_order": "none"}, "notes_on_the_results": {"notes": ["Without the coupling, neither edge is a threefold level that lies clear of the other bands, so no split-off energy is given."]}, "run_times": {"this_property": ["r²SCAN single point (32 atoms, 12 k-points): 25 s on 4 vCPUs (AMD EPYC).", "r²SCAN single point (32 atoms, 54 k-points): 15 s on 16 vCPUs (AMD EPYC).", "r²SCAN single point with band energies, 3 runs (32 atoms, 12 k-points): from 17 s (bands at 17 k-points) to 26 s (bands at 40 k-points) on 16 vCPUs (AMD EPYC), summing to 64 s.", "r²SCAN+SOC single point with band energies (32 atoms, 12 k-points, with a search for the band edges over many further k-points): 42 s on 16 vCPUs (AMD EPYC).", "Together these used 34 vCPU-minutes."]}}